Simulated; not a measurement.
{"formula": "Ag2InAlSe4", "space_group": "I-4", "property": "large polarons", "method": {"name": "r²SCAN+rVV10, by Fröhlich's model and Feynman's solution of it, from the band masses, the Born charges and the vibrations at Γ, with the response to a field in r²SCAN", "program": "dft", "known_error": "In our tests on six simple semiconductors and halides, the electrons' coupling lay within 20% of the value that follows from measurements in five (listed by Devreese, arXiv:cond-mat/0004497) and was half of it in CuCl (whose measured phonon we took from memory), and holes, edges of d or f bands and compounds of Pb, Bi or Po weren't tested."}, "notes": ["Spin–orbit coupling is left out. Where an edge is made of the levels of In or Se, other than s levels, it can change that carrier's mass severalfold, and the other values change with the mass.", "Masses are in electron masses, at the polar phonons' energy from each band edge, and α is the Fröhlich coupling. The model leaves out short-range forces, which can trap a carrier whatever its α.", "Here k is in the reciprocal vectors of the cell that is given.", "The remaining notes are on the crystal's structure and ground state.", "r²SCAN+rVV10 puts Cu's and Ag's filled d levels too high, so such a compound's gap is typically 0.6 to 1.1 eV too narrow, and can close."], "caution": "Some of these results are doubtful; see the notes after them.", "values": {"electron_frohlich_coupling": 0.326, "electron_polaron_binding_meV": 8.5, "electron_polaron_mass_m_e": 0.13, "hole_frohlich_coupling": 0.783, "hole_polaron_binding_meV": 20, "hole_polaron_mass_m_e": 0.8, "mean_longitudinal_polar_phonon_meV": 26}, "structure": {"cell": {"a": 6.049, "c": 11.323}, "sites": [["Ag", "2a", 0, 0, 0], ["Ag", "2c", 0, 0.5, 0.25], ["In", "2b", 0, 0, 0.5], ["Al", "2d", 0, 0.5, 0.75], ["Se", "8g", 0.2292, 0.2652, 0.632]], "relaxed_in": "r²SCAN+rVV10", "starting_structure": "a calculated one from the Materials Project"}, "ground_state": {"method": "r²SCAN+rVV10", "program": "dft", "energy_above_hull_meV_per_atom": 1, "magnetic_order": "none"}, "notes_on_the_results": {"notes": ["ε∞ is 6.99 and ε₀ is 9.62, and 1/ε∞ − 1/ε₀, as a mean over directions, is 0.0391. The longitudinal polar modes that screen most lie between 16 and 46 meV.", "Electrons, at Γ: the conductivity mass is 0.13, and α uses ⟨√m⟩² = 0.12. Summed over the polar modes, α is 0.33, and with a mean phonon of 26 meV the length √(ħ/2mω) is 34.5 Å. The polaron is bound by 8.5 meV, and its mass is 0.13.", "Holes, at Γ: the conductivity mass is 0.66, and α uses ⟨√m⟩² = 0.72. Summed over the polar modes, α is 0.78, and with a mean phonon of 26 meV the length √(ħ/2mω) is 14.3 Å. The polaron is bound by 20.5 meV, and its mass is 0.80. With the band's anisotropy, the coupling adds to the polaron's mass, to first order, as α = 1.12 would in a round band. By direction and band, the masses run from about 0.15 to 1.6 or more, so one mass stands for them only roughly. Another valley at a point near k = (0.55, 0, 0), 0.15 eV further from the gap, is left out.", "Each band within 0.12 eV of an edge is calculated out to 0.4 Å⁻¹ from it, and interpolated smoothly between the calculated directions. The conductivity mass is from the carriers' mean squared speed in those bands, by Boltzmann's weights. Their kT is set to two fifths of the phonons' energy, so that a parabolic band's current would be carried at that energy.", "For the coupling and the range of masses, a band is taken as a parabola in each direction, which understates α and the polaron's mass where it flattens further out. Where it doesn't reach the phonons' energy, the parabola is fitted where it comes nearest to that, and is rough. In the coupling, a split-off band counts by its Boltzmann factor at 300 K, or is left out if it's over 0.04 eV away and flat in some direction. A polaron's mass is the conductivity mass times the factor that Feynman's whole solution gives for the ellipsoid that best fits its band.", "With so narrow a calculated gap, ε∞ and a light band's mass can be far off, and the polarons' values with them."]}, "run_times": {"this_property": ["r²SCAN+rVV10 finite-difference Γ-point phonons with their ground state (8 atoms, 5×5×5 k-mesh): 3.2 min on 16 vCPUs (AMD EPYC).", "r²SCAN DFPT permittivity and Born charges with their ground state (8 atoms, 5×5×5 k-mesh, 6×6×6 k-mesh for the field's response in a reduced basis): 99 s on 16 vCPUs (AMD EPYC).", "r²SCAN+rVV10 single point with band energies, 5 runs (8 atoms, 4×4×4 k-mesh): from 29 s (bands at 15 k-points) to 66 s (bands at 169 k-points) on 4 vCPUs (Intel Xeon), summing to 3.3 min.", "Together these used 91 vCPU-minutes."]}}